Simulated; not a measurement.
{"formula": "K3La2ThS6", "space_group": "C2/m", "property": "plasma frequency and Fermi velocity", "method": {"name": "r²SCAN+rVV10", "program": "The DFT code and BoltzTraP2 26.3.1", "known_error": "In our tests on 28 metals, its plasma frequencies missed the measured ones by 13% in the median and were mostly too high, most of all in the magnets Fe and FeSn, at 1.7 and 2.6 times the measured."}, "notes": ["BoltzTraP2 interpolated the bands from 457 irreducible k-points. The sums over the Fermi surface are at 300 K, without spin–orbit coupling. The plasma frequency is Drude's, unscreened. All electrons are taken to have one mean free path λ, which isn't calculated. Correlations that make electrons heavier are left out."], "values": {"plasma_frequency_eV": 1.8, "rms_fermi_velocity_1e5_m_per_s": 2.94, "resistivity_times_mean_free_path_1e-16_ohm_m2": 45.9, "lowest_plasma_frequency_eV": 1.49, "highest_plasma_frequency_eV": 2.04, "resistivity_times_mean_free_path_along_best_axis_1e-16_ohm_m2": 37.1, "resistivity_times_mean_free_path_along_worst_axis_1e-16_ohm_m2": 65.5}, "structure": {"cell": {"a": 18.947, "b": 4.204, "c": 8.762, "beta": 106.28}, "sites": [["K", "2a", 0, 0, 0], ["K", "4i", 0.3311, 0, 0.6661], ["La", "4i", 0.3331, 0, 0.1638], ["Th", "2c", 0, 0, 0.5], ["S", "4i", 0.1544, 0, 0.5961], ["S", "4i", 0.1738, 0, 0.0662], ["S", "4i", 0.4951, 0, 0.2779]], "relaxed_in": "r²SCAN+rVV10", "starting_structure": "a calculated one from the Alexandria database"}, "ground_state": {"method": "r²SCAN+rVV10", "program": "dft", "energy_above_hull_meV_per_atom": 30, "magnetic_order": "none"}, "notes_on_the_results": {"notes": ["The plasma frequency is 2.04 eV along b, 1.82 at 3° from the normal to the ab plane and 1.49 at 3° from a, with a root mean square of 1.80. On their own k-mesh, these sums have 0.40 states per eV and atom at the Fermi level.", "The resistivity times λ is 37.1 × 10⁻¹⁶ Ω m² along b, 43.3 at 6° from the normal to the ab plane and 65.5 at 6° from a, with a harmonic mean of 45.9.", "The remaining notes are on the crystal's structure and ground state.", "The ground state's Fermi level lies about 0.4 eV above a gap of about 2.8 eV, with 1 electron between them for every 12 atoms."]}, "run_times": {"this_property": ["r²SCAN+rVV10 single point with band energies, 5 runs (12 atoms, 160 k-points): from 12 s (bands at 176 k-points) to 63 s (bands at 320 k-points) on 16 vCPUs, summing to 2.6 min.", "BoltzTraP2, band interpolation and Boltzmann transport, 3 runs (12 atoms, 4 bands): from 2 s (69 irreducible k-points) to 2 s (457 irreducible k-points) on 4 vCPUs (AMD EPYC), summing to 6 s.", "Together these used 43 vCPU-minutes."]}}